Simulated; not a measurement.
{"formula": "MgCdSn2As4", "space_group": "I-4", "property": "self-trapping of a carrier as a small polaron", "of": {"carrier": "electron"}, "method": {"name": "r²SCAN+rVV10 supercell at one k-point, searched from several distortions in PBEsol, with the carrier's self-interaction avoided by taking its energy from an orbital of the distorted, neutral cell and its forces from a run with a twentieth of it", "program": "VASP 6.6.1, with our DFT code for the permittivities", "known_error": "In 34 cases in oxides and halides, of which only three were free holes, it agreed with measurement on whether a carrier traps itself."}, "notes": ["A starting distortion around a single atom was calculated for Sn, and for no other element.", "Only a few of the crystal's bonds and sites were distorted, so a trap elsewhere isn't ruled out.", "The values leave out spin–orbit coupling."], "caution": "The crystal's structure or ground state is in some doubt; see the notes after the results.", "values": {"trapping_energy_eV": 0.0}, "structure": {"cell": {"a": 6.094, "c": 11.909}, "sites": [["Mg", "2a", 0, 0, 0], ["Cd", "2c", 0, 0.5, 0.25], ["Sn", "2b", 0, 0, 0.5], ["Sn", "2d", 0, 0.5, 0.75], ["As", "8g", 0.2469, 0.2521, 0.8765]], "relaxed_in": "r²SCAN+rVV10", "starting_structure": "a calculated one from the Open Quantum Materials Database"}, "ground_state": {"method": "r²SCAN+rVV10", "program": "our DFT code", "energy_above_hull_meV_per_atom": 0, "magnetic_order": "none"}, "notes_on_the_results": {"notes": ["The supercell has 48 atoms, and its images lie 11.3 Å apart. In that cell, at one mean-value k-point, away from Γ, VASP relaxed three starting distortions with PBEsol, in which none bound the electron, and then the likeliest of them with r²SCAN+rVV10. In r²SCAN+rVV10, at that k-point, the undistorted cell's lowest empty orbital is 61% on As, 29% on Sn and 7% on Cd, counting only what lies within spheres about the atoms, which would miss much of it if it is s-like.", "No self-trapped electron was found. From the likeliest starting structure it spread too far to count as localised in both functionals, even when the forces that it exerts on the atoms were artificially increased. So the trapping energy is given as 0. A large polaron, wider than the cell, isn't ruled out.", "The remaining notes are on the crystal's structure and ground state.", "At its size, the gap in r²SCAN+rVV10 is typically 20 to 40% too narrow, by our tests, and can be under half the real one."]}, "run_times": {"this_property": ["Our DFT code, r²SCAN single point, 2 runs (8 atoms): 11 s (4×4×4 k-mesh) and 19 s (200 k-points) on 4 vCPUs (AMD EPYC).", "Our DFT code, r²SCAN single point with band energies, 2 runs (8 atoms, 5×5×5 k-mesh): 12 s (bands at 3 k-points) and 30 s (bands at 97 k-points) on 4 vCPUs (AMD EPYC).", "Our DFT code, r²SCAN DFPT Γ-point phonons, permittivity and Born charges with their ground state (8 atoms, 200 k-points, further k-points of its own for the field's response): 2.8 min on 16 vCPUs (AMD EPYC).", "pydefect, finite-size charge corrections, 2 runs: 2 s each on 4 vCPUs (Intel Xeon)."]}}